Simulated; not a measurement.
{"formula": "Rh2NiGe", "space_group": "Fm-3m", "property": "band gap", "method": {"name": "HSE06, without phonons or spin–orbit coupling", "program": "dft", "known_error": "In our tests HSE06 closed several narrow gaps, of up to 0.3 eV, and an optical one of 0.75 eV. A zero can also be false where the real crystal has a lower symmetry."}, "notes": ["The remaining notes are on the crystal's structure and ground state.", "r²SCAN can give a metal moments that are too large, or that the real one lacks, and can choose the wrong order."], "caution": "The crystal's structure or ground state is in some doubt; see the notes after the results.", "values": {"band_gap_eV": 0.0}, "structure": {"cell": {"a": 5.928}, "sites": [["Rh", "8c", 0.25, 0.25, 0.25], ["Ni", "4a", 0, 0, 0], ["Ge", "4b", 0.5, 0.5, 0.5]], "relaxed_in": "r²SCAN", "starting_structure": "a calculated one from the Alexandria database"}, "ground_state": {"method": "r²SCAN", "program": "dft", "energy_above_hull_meV_per_atom": 28, "band_gap_eV": 0.0, "magnetic_order": "antiferromagnetic"}, "notes_on_the_results": {"notes": ["The remaining notes are on the crystal's structure and ground state.", "In its magnetic order, a distortion strains the crystal by up to 0.6% and shifts atoms by up to 0.06 Å, which is averaged out in the structure that is given."]}, "run_times": {"this_property": ["HSE06 single point with band energies (16 atoms, 100 k-points, bands at 10 k-points, spin-polarised): 2.6 min on 16 vCPUs (Intel Xeon).", "HSE06 single point (16 atoms, 100 k-points, spin-polarised): 1.8 min on 16 vCPUs (Intel Xeon).", "Together these used 71 vCPU-minutes."]}}